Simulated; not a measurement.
{"formula": "Sc0.375Y0.625VO4", "space_group": "I4_1/amd", "property": "random alloy", "of": {"alloy": "Sc1-xYxVO4", "x": 0.625}, "method": {"name": "r²SCAN on a special quasirandom cell of 96 atoms, at 0 K and without the entropy of mixing; the gap is HSE06's without spin–orbit coupling, self-consistent on one k-point, plus what a dense mesh adds in the end members, and with degenerate band edges averaged", "program": "The DFT code, and icet 4.0 for the arrangement", "known_error": "In our tests on 35 oxides of early transition metals to which it gave over 4 eV, HSE06's gap was always wider than the measured one, mostly an edge of absorption, by 1.0 eV on average; in 15 alloys, mostly of tetrahedral semiconductors, its bowing was 0.2 eV off on average."}, "notes": ["A point with no name holds a band edge of an end member, and in the alloy may lie on a valley's slope.", "In our tests two codes' mixing energies differed by up to 1.3 meV per atom, which here would be 0.03 eV in the interaction parameter.", "The distances are means over each shared site's 8 nearest atoms.", "The formation energy is relative to hcp Y (ferromagnetic in r²SCAN, unlike the real metal; the moments lower that metal by about 40 meV per Y atom), hcp Sc (ferromagnetic in r²SCAN, unlike the real metal; the moments lower that metal by about 40 meV per Sc atom), bcc V and O₂ molecules.", "Coordinates of k are in the reciprocal axes of the conventional cell."], "caution": "Some of these results are doubtful; see the notes after them.", "values": {"band_gap_eV": 4.33, "band_gap_with_spin_orbit_eV": 4.33, "gap_type": null, "valence_top_at": "Γ", "conduction_bottom_at": "Γ", "gaps_to_the_conduction_edge_at_other_points_eV": {"near k = (0, 0, 0.19)": 4.49}, "bowing_at_this_x_eV": 0.14, "end_members_gaps_in_this_structure_eV": {"ScVO4": 4.16, "YVO4": 4.49}, "mixing_energy_meV_per_atom": 9.3, "interaction_parameter_eV_per_shared_site": 0.238, "formation_energy_eV_per_atom": -3.226, "density_g_per_cm3": 4.08, "volume_Å3_per_atom": 12.71, "volume_above_vegards_law_percent": 0.1, "mean_nearest_neighbour_distances_Å": {"Sc–O": 2.27, "Y–O": 2.35}}, "structure": {"origin_choice": 2, "cell": {"a": 7.002, "c": 6.22}, "sites": [[{"Sc": 0.375, "Y": 0.625}, "4a", 0, 0.75, 0.125], ["V", "4b", 0, 0.25, 0.375], ["O", "16h", 0, 0.0628, 0.1998]], "relaxed_in": "r²SCAN", "starting_structure": "one between the relaxed ScVO4 and YVO4, both begun in the structure of ScVO4, which is a measured one from the Crystallography Open Database"}, "ground_state": {"method": "r²SCAN", "program": "dft", "energy_above_hull_meV_per_atom": 9}, "notes_on_the_results": {"notes": ["The direct and indirect gaps are too close to tell which is the smaller.", "The structure is the supercell's average, in ScVO4's symmetry, and the atoms lie up to 0.14 Å from its sites. A learned potential took the relaxation's first steps, and DFT finished it."]}, "run_times": {"this_property": ["r²SCAN single point, 3 runs (12 atoms): from 6 s (4×4×4 k-mesh, spin-polarised) to 9 s (256 k-points) on 4 vCPUs, summing to 21 s.", "r²SCAN relaxation (12 atoms, 4×4×4 k-mesh, 6 steps): 10 s on 4 vCPUs (Intel Xeon Platinum 8259CL).", "r²SCAN single point with band energies, 2 runs (12 atoms, 4×4×4 k-mesh): 7 s (bands at 50 k-points) and 10 s (bands at 3 k-points) on 4 vCPUs.", "The learned potential PET-OMat, first guess at the structure, which DFT may not use (12 atoms): 8 s on 4 vCPUs (AMD EPYC).", "r²SCAN single point, 3 runs (12 atoms): from 5 s (4×4×4 k-mesh) to 10 s (4×4×4 k-mesh, spin-polarised) on 4 vCPUs (AMD EPYC), summing to 22 s.", "r²SCAN relaxation (12 atoms, 4×4×4 k-mesh, 6 steps): 11 s on 4 vCPUs (AMD EPYC).", "r²SCAN relaxation (96 atoms, 2×2×2 k-mesh, 4 steps): 43 s on 16 vCPUs (AMD EPYC).", "r²SCAN single point with band energies, 5 runs (12 atoms): from 3 s (2×2×2 k-mesh, bands at 2 k-points) to 7 s (4×4×4 k-mesh, bands at 60 k-points) on 4 vCPUs (AMD EPYC), summing to 25 s.", "r²SCAN single point with band energies (96 atoms, 1 k-point, bands at 5 k-points): 25 s on 16 vCPUs (AMD EPYC).", "The learned potential PET-MAD, relaxations of the shaken end members, with the choice of their supercell (96 atoms): 64 s on 4 vCPUs (AMD EPYC).", "HSE06 single point with band energies, 4 runs (12 atoms, bands at 2 k-points): from 9 s (32 k-points) to 14 s (2×2×2 k-mesh) on 16 vCPUs (AMD EPYC), summing to 46 s.", "icet and the learned potential PET-MAD, search for a special quasirandom structure, and its relaxation to start DFT from (96 atoms): 50 s on 4 vCPUs (AMD EPYC).", "r²SCAN+SOC single point with band energies, 2 runs (12 atoms, 2×2×2 k-mesh, bands at 2 k-points): 5 to 6 s each on 4 vCPUs (AMD EPYC).", "HSE06 single point with unfolded bands (96 atoms, 1 k-point, bands at 2 k-points): 12 min on 16 vCPUs (AMD EPYC).", "Together these used 3.9 vCPU-hours.", "Its runs, timed or not, include those on its pure end members."]}}